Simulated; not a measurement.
{"formula": "Ca4In2O", "space_group": "I4_1/amd", "property": "relaxed structure and formation energy", "method": {"name": "r²SCAN", "program": "dft", "known_error": "On alloys and other crystals with few anions or none in our tests, it missed measured formation enthalpies by 0.05 eV per atom and volumes by 1.5% on average. Its competing phases and elements may have used one too. Put on one zero, their energies agreed within 0.13 meV per atom in nine of ten, but about one magnetic run in fifty ended in another state."}, "notes": ["A learned potential took the relaxation's first steps, and DFT finished it. No distortion of lower symmetry was looked for, except any that an order of spins or orbitals brings, so the crystal may be unstable against one.", "The hull is built from a list of measured and predicted phases of these elements, in the same method. Most of those were relaxed by a learned potential and then loosely by DFT, which in a few left the potential's cell as it was.", "A label such as Ca1 counts that element's sites, in the structure's order.", "The formation energy is relative to fcc Ca, tetragonal In and O₂ molecules.", "Our list of phases has no other structure of this formula, so none was compared."], "caution": "Some of these results are doubtful; see the notes after them.", "values": {"formation_energy_eV_per_atom": -1.272, "energy_above_hull_meV_per_atom": 24, "cohesive_energy_eV_per_atom": 3.55, "band_gap_eV": 0.0, "states_at_fermi_level_per_eV_per_atom": 0.14, "unenhanced_sommerfeld_coefficient_mJ_per_K2_per_mol_of_atoms": 0.33, "density_g_per_cm3": 4.03, "volume_Å3_per_atom": 23.87, "magnetic_order": "none", "dimensions_of_bonding": 3, "is_polar": false, "nearest_neighbours_Å": {"Ca–O": 2.34, "In–In": 3.24}, "neighbours": {"Ca1": "2 O at 2.46 Å (180° apart), 8 Ca (2 at 3.39, 2 at 3.40 and 4 at 3.48 Å) and 4 In (2 at 3.43 and 2 at 3.44 Å)", "Ca2": "1 O at 2.34 Å, 6 In (2 at 3.28 and 4 at 3.48 Å) and 6 Ca (2 at 3.31, 2 at 3.39 and 2 at 3.40 Å)", "In": "2 In at 3.24 Å and 10 Ca at 3.28 to 3.48 Å [cuboctahedron]", "O": "6 Ca (2 at 2.34 and 4 at 2.46 Å) [OCa₆ octahedron]"}, "lowest_mixture_of_other_formulas": [{"formula": "Ca7In3O2", "space_group": "Cmmm", "share_of_atoms": 0.857, "formation_energy_eV_per_atom": -1.414, "structure_is_by_analogy": true}, {"formula": "CaIn", "space_group": "I4/mmm", "share_of_atoms": 0.143, "formation_energy_eV_per_atom": -0.586, "structure_is_from": "the Materials Project"}], "energy_above_that_mixture_meV_per_atom": 24}, "structure": {"origin_choice": 2, "cell": {"a": 4.921, "c": 27.595}, "sites": [["Ca", "8e", 0, 0.25, 0.1254], ["Ca", "8e", 0, 0.25, 0.7902], ["In", "8e", 0, 0.25, 0.2881], ["O", "4a", 0, 0.75, 0.125]], "relaxed_in": "r²SCAN", "before_relaxation": {"source": "a calculated one, made by putting other elements into a structure from the Materials Project or the Crystallography Open Database and relaxing it with the learned potential PET-OMat", "space_group": "I4_1/amd", "origin_choice": 2, "cell": {"a": 4.92, "c": 28.397}, "sites": [["Ca", "8e", 0, 0.25, 0.1244], ["Ca", "8e", 0, 0.25, 0.7911], ["In", "8e", 0, 0.25, 0.2888], ["O", "4a", 0, 0.75, 0.125]]}}, "notes_on_the_results": {"notes": ["The states at the Fermi level are averaged over about 0.1 eV. Its bands overlap so little that this average may be what gives it most of them, so they and the Sommerfeld coefficient are only rough.", "The relaxed crystal is itself among the listed phases, one from OQMD.", "No moments survive from a start with parallel spins.", "It has no gap, as the valence and conduction bands overlap, by at least 0.12 eV.", "Its bands, in r²SCAN, touch or overlap only slightly, and that functional can close a real gap."]}, "run_times": {"relaxation_and_ground_state": ["The learned potential PET-MAD, first guess at the structure, which DFT may not use (14 atoms): 11 s on 4 vCPUs (AMD EPYC).", "r²SCAN single point, 4 runs (14 atoms): from 7 s (100 k-points, light settings) to 17 s (100 k-points, spin-polarised, light settings) on 4 vCPUs, summing to 50 s.", "r²SCAN relaxation, 2 runs (14 atoms): 8 s (128 k-points, 3 steps) and 9 s (72 k-points, 6 steps) on 16 vCPUs (AMD EPYC).", "r²SCAN single point with band energies, 2 runs (14 atoms, 128 k-points): 13 s (bands at 92 k-points) and 19 s (bands at 220 k-points) on 16 vCPUs (AMD EPYC).", "r²SCAN single point with band energies, 2 runs (14 atoms, 128 k-points): 9 s (bands at 8 k-points) and 15 s (bands at 10 k-points) on 4 vCPUs (AMD EPYC).", "Together these used 19 vCPU-minutes."]}}